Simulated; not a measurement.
{"formula": "Mn4Al11", "space_group": "P-1", "property": "barrier to an atom's migration", "of": {"atom": "Al", "mechanism": "vacancy", "path": "the easiest"}, "method": {"name": "r²SCAN in a supercell, on paths from nudged elastic bands in the learned potential PET-OMat", "program": "The DFT code, with UPET 0.3.1 and ASE 3.30 for the paths", "known_error": "For vacancies in eight pure metals in our tests, plain r²SCAN missed measured barriers by 0.12 eV on average."}, "notes": ["The barrier is the least energy, above the lowest form of one isolated vacancy, at which the hops that were found join into an endless path. The energy to make the vacancy, its binding to other defects, and zero-point motion are left out.", "The supercell has 60 atoms and repeats every 10.2 Å, with the crystal's lattice held. The vacancy is neutral, since the crystal is a metal.", "The potential's own figures and the size corrections come from structures that the learned potential PET-OMat relaxed and DFT didn't. The potential was trained on PBE.", "Only hops between Al's own sites were tried, though in an alloy a path through another element's may be lower.", "Each energy has its own size correction, for the strain between the defect and its periodic copies, which the potential finds in a cell of 300 atoms.", "PET-OMat takes no spins as input, and learned mostly from parallel ones.", "An element's sites are numbered in the order in which the structure lists them.", "The search follows a limited number of forms and hops, and can miss a lower path.", "Fixed settings of the search for hops, unless a run says otherwise: BFGS relaxes the defect's forms to 0.015 eV/Å or for 150 steps, whichever comes first. Each hop is first relaxed halfway along, in up to 5 of the roomiest ways past the atoms in between. Only hops that may bear on a barrier, and a few more, get a band, by one of those ways. Another way gets one only if its middle lies below that band's top, so a lower way can be missed. A band starts with 5 to 9 images between its ends, and has springs of 1 eV/Å² and the improved tangent. FIRE moves it to 0.3 eV/Å or for 25 steps, and then, with its top image climbing and looser limits for the others, to 0.04 eV/Å or for 80 steps. A band that passes a resting place is split there. A top image that hasn't settled is then moved on its own, by BFGS. A hop is given up if its ends relax to other places, if over 0.12 eV/Å is left on its top image, or if an atom jumps over 2.2 Å between images. In a larger cell BFGS relaxes each form and saddle to 0.01 eV/Å or for 110 steps, with a saddle kept from moving along its band. Any band still running 120 minutes into the search is stopped, and so is any relaxation at 180 minutes.", "Fixed settings of DFT's correction of a hop: it takes up to 10 quasi-Newton steps, which start from the potential's force constants and move no atom over 0.2 Å. They end once the next is predicted to change the energy by under 0.02 eV, or 0.06 after the last that is allowed, and that change is added. A saddle whose first forces reach 0.15 eV/Å (rms) is also tested by a step off it, if any step is left.", "The remaining notes are on the crystal's structure and ground state.", "r²SCAN can give a metal moments that are too large, or that the real one lacks, and can choose the wrong order."], "values": {"barrier_eV": 0.58, "path_crosses_the_crystal": "along b", "hops_calculated_in_DFT": [{"between": "Al2 and Al4", "length_Å": 2.64, "saddle_above_the_lowest_form_eV": 0.41}, {"between": "Al2 and Al5", "length_Å": 2.62, "saddle_above_the_lowest_form_eV": 0.56}, {"between": "Al2 and Al4", "length_Å": 2.64, "saddle_above_the_lowest_form_eV": 0.58}, {"between": "Al2 and Al4", "length_Å": 2.83, "saddle_above_the_lowest_form_eV": 0.62}, {"between": "Al2 and Al5", "length_Å": 2.72, "saddle_above_the_lowest_form_eV": 0.71}], "energy_above_the_lowest_form_eV": {"Al2": 0.0, "Al4": 0.37}, "neighbours_of_the_moving_atom": {"at_the_limiting_saddle": "1 Mn at 2.51 Å and 5 Al at 2.59 to 2.76 Å", "nearest_other_atom_there": "Mn at 3.04 Å", "nearest_Mn_there_had_they_not_moved": "2.39 Å", "nearest_Mn_when_it_is_on_its_lattice_site": "4 at 2.56 to 2.68 Å"}, "size_correction_in_the_barrier_eV": -0.07, "by_the_learned_potential_alone": {"barrier_eV": 0.78, "energies_along_the_limiting_hop_without_size_correction_eV": [0.0, 0.12, 0.44, 0.72, 0.85, 0.67, 0.51], "limiting_hop_bows_by_Å": 0.2}}, "structure": {"cell": {"a": 5.006, "b": 5.099, "c": 8.804, "alpha": 74.72, "beta": 87.98, "gamma": 79.9}, "sites": [["Mn", "2i", 0.3235, 0.8635, 0.5969], ["Mn", "2i", 0.3373, 0.6107, 0.1287], ["Al", "1a", 0, 0, 0], ["Al", "2i", 0.0659, 0.8441, 0.318], ["Al", "2i", 0.154, 0.5411, 0.8735], ["Al", "2i", 0.1602, 0.3003, 0.3778], ["Al", "2i", 0.4142, 0.3419, 0.6313], ["Al", "2i", 0.4763, 0.1054, 0.1274]], "relaxed_in": "r²SCAN", "starting_structure": "a measured one from the Crystallography Open Database"}, "ground_state": {"method": "r²SCAN", "program": "dft", "energy_above_hull_meV_per_atom": 9, "magnetic_order": "ferrimagnetic"}, "notes_on_the_results": {"notes": ["As the potential relaxes it, without DFT, the vacancy is lowest at Al2. It is 0.18 eV higher at Al1, 0.51 eV higher at Al4, 0.56 eV higher at Al5 and 0.94 eV higher at Al3.", "The supercell's net moment is 7.1 μB with the vacancy at rest, and 7.4 at the saddle. Each was started from one pattern of spins, and other states of the spins or orbitals, which weren't searched, could shift the barrier.", "On the potential's vacancy and saddle, r²SCAN found forces of 0.16 eV/Å (rms). Relaxing them in r²SCAN moved atoms by up to 0.08 Å. That took 2 steps for the vacancy and 2 steps for the saddle.", "Of 33 candidate hops, the potential has a finished band for 9. With no correction for the cell's size, it has the limiting hop's top at 0.85 eV. The lowest hops that this calculation left to the potential are one from Al2 to Al1, of 2.72 Å, with its top at 0.22 eV; one from Al5 to Al5, of 2.66 Å, at 1.15 eV; one from Al4 to Al3, of 2.62 Å, at 1.16 eV. Those with no finished band include one from Al5 to Al6, of 2.67 Å, whose roughly relaxed middle lies at 1.15 eV.", "No barrier is given for all three directions, since the lowest path that was found between Al's own sites needs a hop of 2.83 Å, while Mn's lie 2.42 Å from them, so that a cycle of jumps through those, which isn't tried, may be lower.", "In the supercell the potential has 0.85 eV for the saddle that limits its own easiest path, and on the same structures, with no atom moved, a second potential, MACE-MPA-0, has 0.73 eV."]}, "run_times": {"this_property": ["The learned potential PET-OMat, relaxations and nudged elastic bands for a vacancy's hops, then single points of the smaller cell in MACE-MPA-0 (59 atoms, at least 9 paths, minima and saddles relaxed again with 299 atoms): 2.6 min on 16 vCPUs (Intel Xeon).", "The learned potential PET-OMat, finite-difference Hessian to precondition DFT's steps, 7 runs (59 atoms): 29 to 40 s each on 4 vCPUs, summing to 4.0 min.", "r²SCAN single point, 26 runs (59 atoms, 4×4×4 k-mesh, spin-polarised): 2.6 to 4.3 min each on 16 vCPUs (AMD EPYC), summing to 82 min.", "Together these used 23 vCPU-hours."]}}